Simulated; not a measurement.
{"formula": "K3PrDy2S6", "space_group": "C2/m", "property": "orbital make-up of the electronic states", "method": {"name": "r²SCAN+rVV10, with Löwdin's projections of the states", "program": "our DFT code", "known_error": "In our tests on 61 crystals, our DFT code and VASP agreed within 0.05 eV on a centre and 1 point on a share nine times in ten, but another choice of orbitals often changes a share by 10 to 60% of itself, and typically moves a centre by 0.1 eV, or by 0.3 for an early metal's d and 0.7 for a metal's p."}, "notes": ["Our DFT code projects the states on free atoms' orbitals, made orthogonal by Löwdin's method, and our own script averages over energy, so counts and shares are approximate.", "A shell's centre is the mean energy of the middle 80% of its filled states, over all its element's atoms, and its marks are the means around their 10% and 90% points. Its count includes its share of the bonds, so a formally empty shell has one too.", "Energies are from the valence-band top, and states are counted down to −17 eV. A shell may have gaps between its marks, so its centre is a mean and needn't be a level. Weight in a distant band can pull a mark far out, and the centre too.", "The shares of the highest filled and the lowest empty state are means over any states that are degenerate with them. Those within 0.3 eV can differ, since a flatter band nearby can outweigh that state.", "The rest of the states lies in shells that aren't named, such as most elements' outer s, or in no orbital, as between the atoms. Most metals' empty p shells aren't projected on, so their neighbours' counts and shares take in part of that weight.", "The d shells of Pr and Dy are wide enough to take in part of the neighbours' states, so their weight in the filled states can be too high.", "The remaining notes are on the crystal's structure and ground state.", "Pr and Dy are calculated as trivalent, with their 4f electrons held in the core, so those moments and levels are left out. Their PAW files are pslibrary's, regenerated with an added f projector that was set by agreement with VASP.", "The gap in r²SCAN+rVV10 is usually too narrow, but the 4f levels that are left out, above all Pr's and Tb's, can really lie inside a wide gap, and make the real one narrower still."], "structure": {"cell": {"a": 7.067, "b": 12.242, "c": 7.65, "beta": 107.96}, "sites": [["K", "2a", 0, 0, 0], ["K", "4g", 0, 0.335, 0], ["Pr", "2d", 0, 0.5, 0.5], ["Dy", "4h", 0, 0.1669, 0.5], ["S", "4i", 0.2246, 0, 0.7065], ["S", "8j", 0.2411, 0.3279, 0.7068]], "relaxed_in": "r²SCAN+rVV10", "starting_structure": "a calculated one from the Alexandria database"}, "values": {"filled_shells": {"K 3p": {"electrons_per_atom": 6.0, "centre_eV": -12.67, "lower_mark_eV": -12.8, "upper_mark_eV": -12.3}, "Pr 5d": {"electrons_per_atom": 1.8, "centre_eV": null, "lower_mark_eV": null, "upper_mark_eV": -1.1}, "Dy 5d": {"electrons_per_atom": 1.8, "centre_eV": null, "lower_mark_eV": null, "upper_mark_eV": -1.1}, "S 3p": {"electrons_per_atom": 4.9, "centre_eV": -1.37, "lower_mark_eV": -2.4, "upper_mark_eV": -0.5}}, "shares_within_0.3_eV_of_the_valence_band_top_percent": {"S 3p": 96, "Dy 5d": 1, "Pr 5d": 1, "the rest": 2}, "shares_within_0.3_eV_of_the_conduction_band_bottom_percent": {"Dy 5d": 42, "Pr 5d": 32, "S 3p": 9, "the rest": 17}, "shares_of_the_highest_filled_state_percent": {"S 3p": 98, "the rest": 1}, "shares_of_the_lowest_empty_state_percent": {"Dy 5d": 44, "Pr 5d": 32, "S 3p": 7, "the rest": 18}}, "ground_state": {"method": "r²SCAN+rVV10", "program": "our DFT code", "energy_above_hull_meV_per_atom": 5, "magnetic_order_without_4f_moments": "none"}, "notes_on_the_results": {"notes": ["Part of Pr 5d lies far down, among the s bands, which pull its lower mark down to −10.7 eV, and can pull its centre too, which comes out at −2.66 eV, so neither is given as a value.", "Part of Dy 5d lies far down, among the s bands, which pull its lower mark down to −11.0 eV, and can pull its centre too, which comes out at −2.76 eV, so neither is given as a value.", "The highest energy at which K 3p holds most of the states is −12.54 eV, and the next band begins 0.80 eV above that."]}, "run_times": {"this_property": ["Our DFT code, r²SCAN+rVV10 single point with density of states (12 atoms, 100 k-points, 800-point k-mesh for the density of states): 37 s on 16 vCPUs (Intel Xeon)."]}}